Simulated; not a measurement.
{"material": "monolayer WSi₂N₄ on Al(110)", "family": "contacts to monolayer semiconductors", "design": {"channel": "WSi2N4", "contact": "Al", "face": "(110)"}, "system": "monolayer WSi₂N₄ on Al(110)", "channel": "WSi₂N₄", "contact": "Al", "contact_structure": "fcc", "contact_face": "(110)", "method": "One unstrained sheet on a slab of the contact, relaxed in r²SCAN+rVV10 by our DFT code, with 0.1 eV of Gaussian smearing, from a structure that the learned potential PET-MAD had chosen and relaxed. The free sheet's HSE06 band edges, with spin–orbit shifts from r²SCAN in VASP, are placed by the electrostatic potential at the sheet's innermost atoms. The values are the cells' weighted mean.", "check_against_measurements": {"summary": "Against published spectra of 18 monolayers on clean conductors (such as those of Bruix et al.), hole barriers were 0.20 eV off (root mean square, and 0.64 at worst), and the change from one channel to another 0.13 eV off, while three monolayer transistors' electron barriers (Xing et al. and Liu et al.) were 0.16 to 0.63 eV under the calculated ones. The change from one contact to another is much less sure: in those spectra it was 0.23 eV off, no better than predicting no change (0.20), and in devices, mostly of thicker flakes that were calculated as one sheet, it was 0.34 eV off against 0.42, a gain that rests on one laboratory's series, with only 5 of 14 large calculated changes measured at half their size or more. One more measured contact gave no result, as its relaxation didn't settle. A later comparison, with one spectrum each of MoSSe, WSSe, PtTe₂, phosphorene, arsenene and PbI₂ (such as that of Sakano et al.), was worse: their hole barriers were 0.38 eV off (0.73 for phosphorene), and a change of channel 0.41 eV, against 0.73 for predicting none. Beyond those, only the dichalcogenides of Mo and W, PtSe₂, InSe and GaSe were compared. The other properties, the metallic compounds and most of the other contacts weren't.", "properties": {"electron barrier": {"bar": "missed, with an error of 0.23 eV in a change of contact in spectra, against 0.20 for predicting no change, though it met the bar in devices and, over all the spectra, for a change of channel", "least_change_taken_as_resolved": "0.45 eV"}, "hole barrier": {"bar": "missed, with an error of 0.23 eV in a change of contact in spectra, against 0.20 for predicting no change, though it met the bar in devices and, over all the spectra, for a change of channel", "least_change_taken_as_resolved": "0.45 eV"}}, "failed": {"a barrier's change between two contacts, against spectra": "an error in a change of 0.23 eV, against a bar of 0.40 and 0.20 for predicting no change, though it beat that against devices"}}, "limits": "This is an ideal, clean and static contact to an undoped sheet, unlike a metal that is evaporated straight onto one. The free sheet's edges are moved rigidly, which leaves out the contact's screening of the gap and the mixing of their states. Barriers read from transistors can be far lower. Only pure Fe, Co and Ni have spin, and no charge density wave is looked for. The sheet can shift one thin slab's work function by up to about 0.3 eV.", "definitions": "The electron barrier is the sheet's conduction edge less the Fermi level, and the hole barrier the Fermi level less its valence edge. The spacing is between the two facing planes of atoms. The work of separation parts the two without letting either relax.", "free_sheet": {"structure": "MoSi₂N₄ type (α₁)", "lattice_A": [2.892, 2.892], "ionisation_energy_eV": 5.548, "electron_affinity_eV": 2.854}, "values": {"electron_barrier_eV": 0.833, "hole_barrier_eV": 1.861, "work_function_of_slab_underside_eV": 4.046, "vacuum_level_change_on_adding_sheet_eV": -0.355, "rigid_work_of_separation_J_per_m2": 0.277, "spacing_between_outer_planes_A": 3.47}, "cells": [{"contact_thickness": "6 planes", "contact_strains": [0.0253, 0.0046], "area_A2": 57.94, "weight": 0.5, "values": {"electron_barrier_eV": 0.75, "hole_barrier_eV": 1.944, "work_function_of_slab_underside_eV": 3.956, "vacuum_level_change_on_adding_sheet_eV": -0.345, "rigid_work_of_separation_J_per_m2": 0.278, "spacing_between_outer_planes_A": 3.45}, "largest_force_eV_per_A": 0.008, "structure_from_learned_potential": {"cell_A": [[2.892, 0.0, 0.0], [0.0, 20.035, 0.0], [0.0, 0.0, 31.036]], "symbols": ["W", "N", "Si", "N", "N", "Si", "N", "W", "N", "Si", "N", "N", "Si", "N", "W", "N", "Si", "N", "N", "Si", "N", "W", "N", "Si", "N", "N", "Si", "N", "W", "N", "Si", "N", "N", "Si", "N", "W", "N", "Si", "N", "N", "Si", "N", "W", "N", "Si", "N", "N", "Si", "N", "W", "N", "Si", "N", "N", "Si", "N", "Al", "Al", "Al", "Al", "Al", "Al", "Al", "Al", "Al", "Al", "Al", "Al", "Al", "Al", "Al", "Al", "Al", "Al", "Al", "Al", "Al", "Al", "Al", "Al", "Al", "Al", "Al", "Al", "Al", "Al"], "positions_A": [[0.017, 2.516, 20.529], [0.016, 4.184, 21.802], [0.016, 4.183, 23.529], [1.462, 3.347, 24.035], [0.016, 4.188, 19.264], [0.018, 4.187, 17.547], [1.464, 3.354, 17.038], [1.462, 5.021, 20.535], [1.462, 6.692, 21.802], [1.462, 6.689, 23.528], [2.908, 5.854, 24.036], [1.462, 6.691, 19.262], [1.463, 6.69, 17.544], [2.909, 5.856, 17.037], [0.016, 7.527, 20.532], [0.016, 9.198, 21.798], [0.016, 9.194, 23.524], [1.462, 8.36, 24.033], [0.016, 9.197, 19.257], [0.018, 9.196, 17.538], [1.464, 8.36, 17.03], [1.462, 10.032, 20.528], [1.462, 11.702, 21.792], [1.462, 11.699, 23.519], [2.908, 10.865, 24.028], [1.462, 11.698, 19.25], [1.464, 11.7, 17.531], [2.909, 10.866, 17.017], [0.017, 12.535, 20.521], [0.016, 14.205, 21.789], [0.016, 14.202, 23.516], [1.463, 13.369, 24.025], [0.017, 14.208, 19.247], [0.018, 14.201, 17.529], [1.464, 13.368, 17.023], [1.463, 15.039, 20.52], [1.462, 16.708, 21.789], [1.462, 16.706, 23.516], [2.909, 15.872, 24.024], [1.463, 16.705, 19.244], [1.464, 16.712, 17.526], [2.91, 15.874, 17.0], [0.017, 17.542, 20.52], [0.016, 19.209, 21.794], [0.016, 19.208, 23.521], [1.463, 18.374, 24.028], [0.017, 19.216, 19.254], [0.019, 19.212, 17.538], [1.464, 18.381, 17.029], [1.463, 20.046, 20.527], [1.462, 21.715, 21.797], [1.462, 21.713, 23.524], [2.908, 20.878, 24.03], [1.463, 21.714, 19.253], [1.464, 21.717, 17.534], [2.91, 20.88, 17.013], [0.0, 16.02, 13.853], [0.002, 12.011, 13.822], [0.004, 8.009, 13.798], [0.004, 4.015, 13.778], [0.001, 0.037, 13.829], [1.442, 18.034, 12.608], [1.445, 14.033, 12.588], [1.449, 10.019, 12.578], [1.451, 6.019, 12.557], [1.447, 2.006, 12.558], [0.0, 0.0, 11.071], [0.0, 16.028, 11.071], [0.0, 12.021, 11.071], [0.0, 8.014, 11.071], [0.0, 4.007, 11.071], [1.446, 2.003, 9.754], [1.446, 18.032, 9.754], [1.446, 14.025, 9.754], [1.446, 10.018, 9.754], [1.446, 6.011, 9.754], [0.0, 4.007, 8.256], [0.0, 0.0, 8.256], [0.0, 16.028, 8.256], [0.0, 12.021, 8.256], [0.0, 8.014, 8.256], [1.446, 6.011, 7.0], [1.446, 2.003, 7.0], [1.446, 18.032, 7.0], [1.446, 14.025, 7.0], [1.446, 10.018, 7.0]]}, "structure_after_dft": {"cell_A": [[2.892, 0.0, 0.0], [0.0, 20.035, 0.0], [0.0, 0.0, 31.036]], "symbols": ["W", "N", "Si", "N", "N", "Si", "N", "W", "N", "Si", "N", "N", "Si", "N", "W", "N", "Si", "N", "N", "Si", "N", "W", "N", "Si", "N", "N", "Si", "N", "W", "N", "Si", "N", "N", "Si", "N", "W", "N", "Si", "N", "N", "Si", "N", "W", "N", "Si", "N", "N", "Si", "N", "W", "N", "Si", "N", "N", "Si", "N", "Al", "Al", "Al", "Al", "Al", "Al", "Al", "Al", "Al", "Al", "Al", "Al", "Al", "Al", "Al", "Al", "Al", "Al", "Al", "Al", "Al", "Al", "Al", "Al", "Al", "Al", "Al", "Al", "Al", "Al"], "positions_A": [[0.008, 2.499, 20.58], [0.008, 4.168, 21.832], [0.008, 4.168, 23.565], [1.454, 3.333, 24.059], [0.008, 4.17, 19.331], [0.008, 4.17, 17.597], [1.454, 3.334, 17.109], [1.454, 5.004, 20.581], [1.454, 6.673, 21.832], [1.454, 6.673, 23.566], [2.9, 5.838, 24.059], [1.454, 6.673, 19.33], [1.454, 6.673, 17.596], [2.9, 5.839, 17.105], [0.008, 7.508, 20.581], [0.008, 9.178, 21.832], [0.008, 9.178, 23.566], [1.454, 8.343, 24.06], [0.008, 9.179, 19.331], [0.008, 9.179, 17.598], [1.454, 8.344, 17.11], [1.454, 10.013, 20.581], [1.454, 11.683, 21.831], [1.454, 11.682, 23.565], [2.899, 10.848, 24.059], [1.454, 11.682, 19.329], [1.454, 11.683, 17.595], [2.899, 10.848, 17.105], [0.008, 12.517, 20.58], [0.008, 14.187, 21.83], [0.008, 14.187, 23.565], [1.454, 13.352, 24.058], [0.008, 14.187, 19.328], [0.008, 14.186, 17.594], [1.454, 13.352, 17.105], [1.454, 15.021, 20.58], [1.454, 16.691, 21.83], [1.454, 16.691, 23.564], [2.9, 15.856, 24.058], [1.454, 16.69, 19.328], [1.454, 16.692, 17.594], [2.899, 15.856, 17.102], [0.008, 17.526, 20.579], [0.008, 19.195, 21.83], [0.008, 19.195, 23.564], [1.454, 18.36, 24.058], [0.008, 19.196, 19.328], [0.008, 19.194, 17.594], [1.454, 18.36, 17.104], [1.454, 20.03, 20.579], [1.454, 21.699, 21.83], [1.454, 21.7, 23.564], [2.9, 20.864, 24.058], [1.454, 21.699, 19.329], [1.454, 21.7, 17.595], [2.9, 20.865, 17.103], [0.0, 16.027, 13.66], [0.0, 12.014, 13.657], [0.0, 8.012, 13.651], [-0.0, 4.011, 13.652], [0.0, 0.008, 13.659], [1.446, 18.035, 12.417], [1.446, 14.023, 12.416], [1.446, 10.014, 12.409], [1.446, 6.011, 12.407], [1.446, 2.007, 12.411], [0.0, 0.0, 10.939], [0.0, 16.028, 10.939], [0.0, 12.021, 10.939], [0.0, 8.014, 10.939], [0.0, 4.007, 10.939], [1.446, 2.003, 9.641], [1.446, 18.032, 9.641], [1.446, 14.025, 9.641], [1.446, 10.018, 9.641], [1.446, 6.011, 9.641], [0.0, 4.007, 8.176], [0.0, 0.0, 8.176], [0.0, 16.028, 8.176], [0.0, 12.021, 8.176], [0.0, 8.014, 8.176], [1.446, 6.011, 6.919], [1.446, 2.003, 6.919], [1.446, 18.032, 6.919], [1.446, 14.025, 6.919], [1.446, 10.018, 6.919]]}}, {"contact_thickness": "7 planes", "contact_strains": [0.0253, 0.0046], "area_A2": 57.94, "weight": 0.5, "values": {"electron_barrier_eV": 0.916, "hole_barrier_eV": 1.778, "work_function_of_slab_underside_eV": 4.136, "vacuum_level_change_on_adding_sheet_eV": -0.364, "rigid_work_of_separation_J_per_m2": 0.277, "spacing_between_outer_planes_A": 3.491}, "largest_force_eV_per_A": 0.014, "structure_from_learned_potential": {"cell_A": [[2.892, 0.0, 0.0], [0.0, 20.035, 0.0], [0.0, 0.0, 32.451]], "symbols": ["W", "N", "Si", "N", "N", "Si", "N", "W", "N", "Si", "N", "N", "Si", "N", "W", "N", "Si", "N", "N", "Si", "N", "W", "N", "Si", "N", "N", "Si", "N", "W", "N", "Si", "N", "N", "Si", "N", "W", "N", "Si", "N", "N", "Si", "N", "W", "N", "Si", "N", "N", "Si", "N", "W", "N", "Si", "N", "N", "Si", "N", "Al", "Al", "Al", "Al", "Al", "Al", "Al", "Al", "Al", "Al", "Al", "Al", "Al", "Al", "Al", "Al", "Al", "Al", "Al", "Al", "Al", "Al", "Al", "Al", "Al", "Al", "Al", "Al", "Al", "Al", "Al", "Al", "Al", "Al", "Al"], "positions_A": [[1.445, 5.023, 21.949], [1.444, 6.694, 23.215], [1.445, 6.691, 24.941], [2.891, 5.856, 25.45], [1.445, 6.691, 20.674], [1.446, 6.69, 18.956], [2.892, 5.855, 18.448], [2.891, 7.528, 21.944], [2.891, 9.199, 23.21], [2.892, 9.196, 24.937], [4.338, 8.362, 25.446], [2.892, 9.199, 20.67], [2.894, 9.197, 18.951], [4.339, 8.36, 18.444], [1.446, 10.033, 21.94], [1.447, 11.703, 23.206], [1.447, 11.7, 24.933], [2.894, 10.867, 25.442], [1.448, 11.7, 20.664], [1.449, 11.701, 18.945], [2.895, 10.868, 18.43], [2.894, 12.537, 21.936], [2.894, 14.205, 23.206], [2.894, 14.203, 24.933], [4.34, 13.37, 25.441], [2.895, 14.21, 20.663], [2.896, 14.202, 18.946], [4.342, 13.37, 18.439], [1.449, 15.041, 21.937], [1.448, 16.709, 23.207], [1.448, 16.707, 24.935], [2.894, 15.873, 25.441], [1.449, 16.706, 20.663], [1.45, 16.714, 18.944], [2.896, 15.876, 18.418], [2.895, 17.544, 21.939], [2.893, 19.211, 23.213], [2.893, 19.21, 24.94], [4.339, 18.376, 25.447], [2.894, 19.217, 20.674], [2.895, 19.212, 18.958], [4.34, 18.383, 18.45], [1.447, 20.048, 21.946], [1.445, 21.718, 23.215], [1.445, 21.715, 24.942], [2.892, 20.88, 25.448], [1.446, 21.715, 20.67], [1.447, 21.717, 18.952], [2.893, 20.88, 18.431], [2.892, 22.552, 21.946], [2.89, 24.222, 23.218], [2.89, 24.22, 24.944], [4.337, 23.386, 25.451], [2.89, 24.224, 20.68], [2.892, 24.223, 18.962], [4.338, 23.389, 18.454], [0.002, 16.019, 15.285], [-0.002, 12.01, 15.263], [-0.003, 8.006, 15.234], [-0.0, 4.015, 15.216], [0.002, 0.038, 15.265], [1.446, 18.035, 14.014], [1.445, 14.028, 13.995], [1.442, 10.018, 13.989], [1.444, 6.018, 13.967], [1.446, 2.008, 13.968], [0.0, 0.0, 12.512], [0.0, 16.028, 12.512], [0.0, 12.021, 12.512], [0.0, 8.014, 12.512], [0.0, 4.007, 12.512], [1.446, 2.003, 11.128], [1.446, 18.032, 11.128], [1.446, 14.025, 11.128], [1.446, 10.018, 11.128], [1.446, 6.011, 11.128], [0.0, 4.007, 9.75], [0.0, 0.0, 9.75], [0.0, 16.028, 9.75], [0.0, 12.021, 9.75], [0.0, 8.014, 9.75], [1.446, 6.011, 8.289], [1.446, 2.003, 8.289], [1.446, 18.032, 8.289], [1.446, 14.025, 8.289], [1.446, 10.018, 8.289], [0.0, 8.014, 7.0], [0.0, 4.007, 7.0], [0.0, 0.0, 7.0], [0.0, 16.028, 7.0], [0.0, 12.021, 7.0]]}, "structure_after_dft": {"cell_A": [[2.892, 0.0, 0.0], [0.0, 20.035, 0.0], [0.0, 0.0, 32.451]], "symbols": ["W", "N", "Si", "N", "N", "Si", "N", "W", "N", "Si", "N", "N", "Si", "N", "W", "N", "Si", "N", "N", "Si", "N", "W", "N", "Si", "N", "N", "Si", "N", "W", "N", "Si", "N", "N", "Si", "N", "W", "N", "Si", "N", "N", "Si", "N", "W", "N", "Si", "N", "N", "Si", "N", "W", "N", "Si", "N", "N", "Si", "N", "Al", "Al", "Al", "Al", "Al", "Al", "Al", "Al", "Al", "Al", "Al", "Al", "Al", "Al", "Al", "Al", "Al", "Al", "Al", "Al", "Al", "Al", "Al", "Al", "Al", "Al", "Al", "Al", "Al", "Al", "Al", "Al", "Al", "Al", "Al"], "positions_A": [[1.431, 5.005, 22.022], [1.431, 6.675, 23.273], [1.431, 6.675, 25.008], [2.876, 5.84, 25.501], [1.431, 6.674, 20.771], [1.431, 6.674, 19.036], [2.877, 5.84, 18.545], [2.877, 7.51, 22.022], [2.876, 9.18, 23.273], [2.876, 9.18, 25.007], [4.322, 8.345, 25.501], [2.876, 9.18, 20.771], [2.876, 9.18, 19.038], [4.322, 8.344, 18.548], [1.431, 10.014, 22.022], [1.431, 11.685, 23.272], [1.431, 11.684, 25.006], [2.876, 10.85, 25.5], [1.431, 11.683, 20.769], [1.431, 11.684, 19.035], [2.876, 10.849, 18.544], [2.877, 12.519, 22.02], [2.877, 14.189, 23.271], [2.877, 14.188, 25.005], [4.322, 13.354, 25.499], [2.877, 14.188, 20.768], [2.877, 14.186, 19.034], [4.322, 13.353, 18.543], [1.431, 15.023, 22.019], [1.431, 16.693, 23.27], [1.431, 16.693, 25.005], [2.877, 15.858, 25.498], [1.431, 16.692, 20.767], [1.431, 16.693, 19.034], [2.877, 15.857, 18.541], [2.877, 17.527, 22.019], [2.877, 19.196, 23.271], [2.877, 19.197, 25.005], [4.322, 18.362, 25.499], [2.877, 19.197, 20.768], [2.877, 19.195, 19.034], [4.322, 18.362, 18.542], [1.431, 20.031, 22.02], [1.431, 21.701, 23.272], [1.431, 21.701, 25.006], [2.877, 20.866, 25.5], [1.431, 21.701, 20.769], [1.431, 21.701, 19.035], [2.877, 20.866, 18.542], [2.877, 22.536, 22.021], [2.877, 24.205, 23.273], [2.876, 24.205, 25.007], [4.322, 23.37, 25.501], [2.876, 24.206, 20.772], [2.877, 24.206, 19.038], [4.322, 23.371, 18.549], [-0.001, 16.029, 15.059], [-0.0, 12.012, 15.056], [0.001, 8.011, 15.047], [0.001, 4.011, 15.048], [-0.0, 0.009, 15.056], [1.446, 18.033, 13.789], [1.446, 14.023, 13.789], [1.446, 10.015, 13.779], [1.446, 6.011, 13.778], [1.446, 2.006, 13.782], [0.0, 0.0, 12.307], [0.0, 16.028, 12.307], [0.0, 12.021, 12.307], [0.0, 8.014, 12.307], [0.0, 4.007, 12.307], [1.446, 2.003, 10.941], [1.446, 18.032, 10.941], [1.446, 14.025, 10.941], [1.446, 10.018, 10.941], [1.446, 6.011, 10.941], [0.0, 4.007, 9.573], [0.0, 0.0, 9.573], [0.0, 16.028, 9.573], [0.0, 12.021, 9.573], [0.0, 8.014, 9.573], [1.446, 6.011, 8.106], [1.446, 2.003, 8.106], [1.446, 18.032, 8.106], [1.446, 14.025, 8.106], [1.446, 10.018, 8.106], [0.0, 8.014, 6.823], [0.0, 4.007, 6.823], [0.0, 0.0, 6.823], [0.0, 16.028, 6.823], [0.0, 12.021, 6.823]]}}], "run_times": ["starting structure from the learned potential PET-MAD, 2 runs (86 to 91 atoms): 97 to 102 s each on 16 vCPUs (AMD EPYC).", "r²SCAN+rVV10 relaxation in our DFT code, 2 runs (86 to 91 atoms): 535 to 775 s each on 16 vCPUs (AMD EPYC).", "r²SCAN+rVV10 single point in our DFT code, 2 runs (86 to 91 atoms): 66 to 125 s each on 60 vCPUs (AMD EPYC).", "r²SCAN+rVV10 single points on the whole and its two parts in our DFT code, 2 runs (86 to 91 atoms): 199 to 200 s each on 16 vCPUs (AMD EPYC)."]}